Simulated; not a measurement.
{"step": "Mo(PhEt)2* → Mo(cyclo[C(CHCH3)CHCHCHCHCH])(PhEt)* + H*", "covered_by": "CO*, 16 in the cell, or 9.1 a nm²", "abbreviations": {"PhEt": "ethylbenzene, C8H10"}, "face": "Mo(110)", "about": "Part of a network of reactions for the thermal atomic layer deposition of Mo on itself. The slab was cut from the crystal at rev-vdW-DF2's lattice (a = 3.149 Å), and is 6.7 Å thick, with its lowest 50% of atoms held. In rev-vdW-DF2's tests of this slab with Cl, CO and an adatom, a finer k-mesh than the energies' moved an energy of adsorption by up to 0.03 eV (1.5%), a wider cell (where the site was the same) by 0.02 eV (0.8%), and more held layers by 0.02 eV (0.9%), where the percentages are of those energies' mean size. ", "method": "Plane-wave PAW DFT in our DFT code. rev-vdW-DF2 made the structures and vibrations, from starts that learned potentials proposed, and r²SCAN+rVV10, optB88-vdW and RPBE are single points on those structures. optB88-vdW is close kin to rev-vdW-DF2, so their agreement shows little. RPBE has no dispersion, so it binds large fragments too weakly, to the slab and to each other. A star marks what is adsorbed. Energies are electronic, with no zero-point energy unless they say so. PET-MAD ran with D3 dispersion. The slab is Mo100, with its lowest 50 atoms held, in a cell of 1.75 nm² by 27.5 Å, with a dipole correction. Its k-mesh is 2×2 shifted for structures and 3×3 for energies, which are extrapolated from a Gaussian smearing of 0.2 eV. Each energy had a search for lower electronic states. rev-vdW-DF2's also tested for a magnet, and the other methods have spin only where it found one. In a bond or a structure the slab's atoms are marked (s) and the layer's (l), and z is from the slab's highest atom under the layer alone. Atoms count as bonded within 1.22 times the sum of their covalent radii plus 0.1 Å, and hollows of different stacking aren't told apart. Wavenumbers are with the slab held still, so by the reduced mass the stretch of a bond to one of its atoms is too low, by up to about half where that atom is much the lighter. The layer is held still too, so the stretch of a heavy atom's bond to one of its light atoms can be several times too low. The layer's copies are spectators, and whatever the equation names is added to them. Every structure has that same count, which stay whole on the slab but are arranged anew, and its energy is taken against the layer alone, as its own search arranged it, which needn't be the lowest way. What is added can squeeze the spectators into the rest of a small cell, which can cost more than on a wide face at this coverage. Only a metal atom that is added, bare or in a complex, may bond to spectators, and not if one of its ligands is their like. Any other bond to one counts as another species, and so as another step. Whether such a layer would form, or last at a process's temperature, isn't tested here. Each reactant and product is at its lowest found, in a cell of its own with the whole layer. But Mo(PhEt)2* was sought by landing the free molecule, so a lower form may lie behind a barrier. A path may pass through such a form, and the values still count from the given one.", "the_layer_alone_in_rev-vdW-DF2": {"copies_by_their_bonds": {"C to 1 Mo": 5, "C to 3 Mo": 4, "C to 2 Mo": 3, "C to 2 Mo; O to 1 Mo": 2, "C to 3 Mo; O to 1 Mo": 1, "C to 4 Mo; O to 2 Mo": 1}}, "search": "The learned potential PET-MAD began 18 scans and 40 guesses with the bonds half made, tried tops in 64 further arrangements of the spectators, and refined the lowest. DFT tried 3 of its lowest paths, and a lower one may exist. Moves between sites, of the spectators too, are taken to be faster than the step.", "known_errors": ["Against 15 barriers of small molecules on Ru, Rh, Ir and NiAl, derived from measurements (three are those of functionals that match molecular beams, one of them RPBE), the mean absolute error was 0.41 eV (46% of the mean size) in rev-vdW-DF2, 0.50 (55%) in r²SCAN+rVV10, 0.35 (39%) in optB88-vdW and 0.16 (18%) in RPBE. On average rev-vdW-DF2 put the 7 from the gas 0.56 eV (77%) too low, the 5 splittings on the surface 0.29 eV (31%) too low and the 3 recombinations 0.28 eV (22%) too high. In rev-vdW-DF2, 29 differences between them of over 0.2 eV (0.87 on average) were 58% off, and 86% had the right sign. So rev-vdW-DF2 missed our pass mark (0.2 eV and 25%, with differences under 50% off and 85% right in sign). RPBE met it. Trends between faces are barely tested. No measured case had a halogen, a precursor or a large ligand, or was on Mo or a silicide.", "In all 26 whole reactions that were checked against tabulated enthalpies (of metal halides, carbonyls and RuO₄), all four methods put the way from the gaseous precursor to the film too far uphill, by a mean 1.6 to 1.9 eV a molecule (47% to 57% of the mean size). Their spread doesn't show this error, and how it's shared among the steps is unknown.", "That check is of clean faces. Among spectators only two values were checked, water's binding among O on Ru and CO's barrier to burning among O on Rh (with 0.44 of a layer, against the measured 0.5), and the mean absolute error was 0.18 eV (20% of the mean size) in rev-vdW-DF2, 0.33 (37%) in r²SCAN+rVV10, 0.18 (21%) in optB88-vdW and 0.27 (30%) in RPBE. These are too few for a pass.", "A lower arrangement may exist. A fragment that is no step's reactant has seldom had such a start.", "Of 161 random states and tops on covered faces, a search twice as long from another seed found one lower by over 0.1 eV for 29 (18%), by 1.12 eV at most, and only a higher one for 25. It found one for 1 of the 2 that had none.", "In 14 random cases with no spin in the narrower cells, VASP's r²SCAN+rVV10 gave the saddles' heights over their two ends within 0.008 eV of this program's on average (1.0% of their mean size), and 0.04 eV at worst."], "outcome": "The top is a saddle that was converged on DFT's forces, with a negative curvature along its mode. DFT relaxations from its two sides gave the structures before and after it. Those could stop at 0.05 eV/Å, so either may be a shelf and no true minimum.", "top_above_the_reactants_eV": {"covered": {"rev-vdW-DF2": 0.64, "r²SCAN+rVV10": 0.61, "optB88-vdW": 1.03, "RPBE": 3.44, "range": "2.83 eV, 198% of their mean size (0.42 eV without RPBE)"}, "clean": {"rev-vdW-DF2": 0.38, "r²SCAN+rVV10": 0.4, "optB88-vdW": 0.44, "RPBE": 0.46}}, "top_above_the_free_molecule_eV": {"covered": {"rev-vdW-DF2": -1.4, "r²SCAN+rVV10": -1.77, "optB88-vdW": -1.33, "RPBE": 2.53, "range": "4.30 eV, 245% of their mean size (0.44 eV without RPBE)", "signs": "differ, but only by RPBE's"}, "clean": {"rev-vdW-DF2": -1.82, "r²SCAN+rVV10": -2.12, "optB88-vdW": -1.66, "RPBE": 0.68}}, "rise_of_the_top_from_the_clean_face_eV": {"rev-vdW-DF2": 0.42, "r²SCAN+rVV10": 0.34, "optB88-vdW": 0.34, "RPBE": 1.86, "range": "1.52 eV, 205% of their mean size (0.08 eV without RPBE)", "signs": "agree"}, "rates": {"about": "By transition-state theory, at kT/h over the highest in free energy of the top and the two sides, with no tunnelling, diffusion or count of equivalent paths. Where two fragments meet, a constant is per site, and is to be multiplied by both coverages. The adsorbate's atoms vibrate harmonically on a rigid slab, with imaginary modes and those under 50 cm⁻¹ raised to that, which understates the entropy of what is loosely bound. They leave out the layer's own vibrations and the entropy of its arrangements. The products apart have no energy here, so no rise to them is counted.", "°C": [200, 300, 400], "forward": {"rev-vdW-DF2_zero_point_change_to_the_top_eV": -0.26, "rev-vdW-DF2_prefactor_over_the_top_at_300_°C_per_s": "1.5e+11", "log10_rate_constant_per_s": {"rev-vdW-DF2": [7.1, 7.8, 8.4], "r²SCAN+rVV10": [7.4, 8.2, 8.7], "optB88-vdW": [2.9, 4.4, 5.5], "RPBE": [-22.8, -16.8, -12.6], "range": [30.2, 25.0, 21.3], "range_without_RPBE": [4.5, 3.8, 3.2]}}, "from_the_gas": {"about": "Of an ideal gas that is trapped at every collision, and then either leaves or takes this step, on 15 sites a nm². It assumes a free way to where the path begins, which may be a ready hole in the layer, so the real chance may be orders of magnitude lower.", "collisions_per_site_and_s_at_10_Pa": [4600.0, 4200.0, 3900.0], "log10_chance_per_collision_if_the_way_in_is_free": {"rev-vdW-DF2": [0.0, 0.0, 0.0], "r²SCAN+rVV10": [0.0, 0.0, 0.0], "optB88-vdW": [0.0, 0.0, 0.0], "RPBE": [-32.7, -28.1, -24.8], "range": [32.7, 28.1, 24.8], "range_without_RPBE": [0.0, 0.0, 0.0]}}}, "in_rev-vdW-DF2": {"apart": {"Mo(PhEt)2*": "it lies clear of the slab"}, "along_the_path": {"before": {"eV_against_the_top_on_the_structures_mesh": -0.48, "parting_C6–H7_Å": 1.14, "bonded": "H to 1 Mo; C to 1 Mo (×3); C to 3 Mo"}, "top": {"eV_against_the_top_on_the_structures_mesh": 0.0, "parting_C6–H7_Å": 1.58, "bonded": "C to 1 Mo (×5); H to 2 Mo; C to 3 Mo"}, "after": {"eV_against_the_top_on_the_structures_mesh": -0.43, "parting_C6–H7_Å": 2.45, "bonded": "C to 1 Mo (×5); H to 3 Mo; C to 3 Mo"}}, "at_the_top": {"bonds_to_the_slab_Å": {"C6–Mo(s)": [2.47], "H7–Mo(s)": [1.82, 2.13], "C9–Mo(s)": [2.65], "C10–Mo(s)": [2.24], "C12–Mo(s)": [2.48, 2.54, 2.61], "C14–Mo(s)": [2.28], "C18–Mo(s)": [2.38]}, "own_bonds_Å": {"C2–C6": 1.52, "Mo1–C9": 2.4, "C6–C9": 1.47, "Mo1–C10": 2.25, "C9–C10": 1.46, "Mo1–C12": 2.4, "C10–C12": 1.49, "Mo1–C14": 2.23, "C12–C14": 1.48, "Mo1–C16": 2.29, "C14–C16": 1.44, "Mo1–C18": 2.36, "C9–C18": 1.47, "C16–C18": 1.46, "C20–C24": 1.53, "Mo1–C27": 2.31, "C24–C27": 1.51, "Mo1–C28": 2.25, "C27–C28": 1.43, "Mo1–C30": 2.27, "C28–C30": 1.43, "Mo1–C32": 2.29, "C30–C32": 1.42, "Mo1–C34": 2.28, "C32–C34": 1.42, "Mo1–C36": 2.27, "C27–C36": 1.43, "C34–C36": 1.43}, "bader_charge_e": -0.12, "bader_charges_e": {"Mo1": 1.22, "C2": 0.03, "C6": -0.13, "C9": -0.17, "C10": -0.35, "C12": -0.33, "C14": -0.32, "C16": -0.22, "C18": -0.3, "C20": 0.03, "C24": 0.06, "C27": -0.09, "C28": -0.14, "C30": -0.12, "C32": -0.1, "C34": -0.13, "C36": -0.14}, "work_function_eV": {"the_layer_alone": 6.41, "with_it": 4.92}, "moment_of_the_cell_μB": 0.76, "wavenumbers_cm-1": "912i 37 54 58 86 102 107 115 144 170 180 192 209 229 239 250 259 261 287 304 318 336 354 387 398 416 430 445 464 501 521 530 547 567 587 609 616 715 727 742 751 760 792 795 823 842 854 867 874 876 897 923 944 961 968 974 980 999 1007 1021 1054 1059 1067 1070 1106 1124 1130 1155 1165 1219 1236 1247 1263 1271 1321 1322 1330 1361 1368 1372 1374 1383 1386 1420 1429 1439 1445 1447 1450 1457 1467 1675 2916 2951 2955 2964 2996 3000 3019 3026 3032 3074 3076 3078 3083 3090 3094 3101 3108 3110 3175", "to_the_nearest_spectators_Å": ["H19–O(l) 2.00", "H11–O(l) 2.20", "H17–C(l) 2.25"], "structure_Å": "Mo1 0.00 0.00 3.87; C2 -0.75 3.71 3.48; H3 -1.83 3.56 3.39; H4 -0.41 3.24 4.42; H5 -0.56 4.78 3.56; C6 0.05 3.10 2.34; H7 -0.97 3.70 1.30; H8 1.11 3.41 2.41; C9 -0.07 1.65 2.13; C10 1.11 0.79 2.08; H11 2.08 1.16 2.43; C12 0.94 -0.66 1.76; H13 1.81 -1.26 2.05; C14 -0.34 -1.31 2.10; H15 -0.38 -2.36 2.41; C16 -1.50 -0.46 2.20; H17 -2.44 -0.89 2.54; C18 -1.37 0.99 2.23; H19 -2.23 1.56 2.59; C20 -3.69 0.44 5.67; H21 -3.56 1.13 6.51; H22 -3.50 0.98 4.73; H23 -4.74 0.12 5.65; C24 -2.78 -0.78 5.80; H25 -2.96 -1.27 6.78; H26 -3.04 -1.54 5.04; C27 -1.29 -0.51 5.71; C28 -0.39 -1.58 5.42; H29 -0.79 -2.58 5.21; C30 1.02 -1.37 5.36; H31 1.68 -2.20 5.09; C32 1.55 -0.07 5.55; H33 2.62 0.10 5.44; C34 0.67 1.02 5.80; H35 1.07 2.02 5.91; C36 -0.74 0.79 5.86; H37 -1.41 1.64 6.01; Mo(s) 0.19 3.55 -0.09; Mo(s) -2.46 3.62 -0.23; Mo(s) 1.14 1.02 -0.14; Mo(s) 2.09 -1.54 -0.25; Mo(s) -0.63 -1.48 -0.15; Mo(s) -1.60 1.02 -0.14; O(l) -3.88 2.70 2.57; O(l) 3.81 2.50 2.68; C(l) -4.38 -0.66 1.42"}}, "notes": ["Mo(PhEt)2* is bound differently on the clean face (C to 1 Mo (×3); C to 3 Mo; C to 2 Mo), so the two faces' values are of unlike states."], "doubts": ["The barrier to getting through the layer from the gas has no estimate here, and may be what limits this step.", "Some of these results are doubtful; see the notes after them."], "notes_on_the_results": {"doubts": ["Mo(PhEt)2* has no bond to the surface, but a Bader charge of +0.93 e in rev-vdW-DF2. The energy of such a transfer of charge depends on the cell's area, and these functionals tend to overstate it."]}, "run_times": ["a search for a fragment's layers with the learned potential PET-MAD (166 atoms): 9,360 s on 16 vCPUs (AMD EPYC).", "anneals by molecular dynamics, and relaxations with a learned potential, and not DFT (132 atoms): 78 s on one shared H100.", "relaxations with a learned potential, and not DFT (132 atoms): 2 s on one shared H100.", "rev-vdW-DF2 relaxation of a slab in our DFT code, 4 runs (132 atoms): 332 to 587 s each on 16 vCPUs (AMD EPYC, Intel Xeon).", "rev-vdW-DF2 single point on a slab in our DFT code, with a search for lower electronic states, 2 runs (132 atoms): 164 to 453 s each on 16 vCPUs (AMD EPYC, Intel Xeon).", "a search for a fragment's poses with the learned potential PET-MAD (137 atoms): 719 s on 16 vCPUs (AMD EPYC).", "a search for a step's saddles with the learned potential PET-MAD, 2 runs (137 to 169 atoms): 713 to 3,846 s each on 16 vCPUs (AMD EPYC, Intel Xeon).", "a search for a fragment's poses among spectators with the learned potential PET-MAD (169 atoms): 1,618 s on 16 vCPUs (Intel Xeon).", "rev-vdW-DF2 search for a saddle and its ends in our DFT code, with the learned potential PET-MAD choosing the steps (169 atoms): 12,222 s on 16 vCPUs (Intel Xeon).", "a run of our DFT code that needed more memory (132 atoms): 203 s on 16 vCPUs (AMD EPYC).", "rev-vdW-DF2 single point on a slab in our DFT code, with a search for lower electronic states, 2 runs (132 to 169 atoms): 355 to 1,333 s each on 32 vCPUs (AMD EPYC, Intel Xeon).", "r²SCAN+rVV10 single point on a slab in our DFT code, with a search for lower electronic states (132 atoms): 353 s on 16 vCPUs (AMD EPYC).", "optB88-vdW single point on a slab in our DFT code, with a search for lower electronic states (132 atoms): 203 s on 16 vCPUs (Intel Xeon).", "RPBE single point on a slab in our DFT code, with a search for lower electronic states (132 atoms): 350 s on 16 vCPUs (Intel Xeon).", "r²SCAN+rVV10 single point on a slab in our DFT code, with a search for lower electronic states (169 atoms): 906 s on 32 vCPUs (Intel Xeon).", "optB88-vdW single point on a slab in our DFT code, with a search for lower electronic states (169 atoms): 288 s on 32 vCPUs (AMD EPYC).", "RPBE single point on a slab in our DFT code, with a search for lower electronic states (169 atoms): 258 s on 32 vCPUs (AMD EPYC).", "rev-vdW-DF2 force constants of an adsorbate by finite differences in our DFT code, 7 runs (169 atoms): 2,319 to 9,173 s each on 16 vCPUs (AMD EPYC, Intel Xeon)."]}